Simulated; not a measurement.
{"formula": "ZnS", "space_group": "P6_3mc", "property": "relaxed structure and ground state", "method": {"name": "PBE", "program": "dft", "in_general": "The crystal is relaxed with density functional theory in a plane-wave PAW code, using PBE, a GGA functional, with spin. DFT starts from a learned potential's guess (PET-MAD or PET-OMat) where that lies near the starting structure, and from the starting structure too where the guess goes far. A few collinear magnetic orders are tried wherever a moment survives, and the relaxation keeps the starting symmetry unless such an order lowers it. All this is at 0 K, for perfectly ordered crystals, without zero-point energy, spin–orbit coupling, a Hubbard U or long-range dispersion forces."}, "structure": {"cell": {"a": 3.845, "c": 6.304}, "sites": [["Zn", "2b", "1/3", "2/3", 0], ["S", "2b", "1/3", "2/3", 0.3746]], "relaxed_in": "PBE", "starting_structure": "a measured one from the Crystallography Open Database", "before_relaxation": {"space_group": "P6_3mc", "cell": {"a": 3.823, "c": 6.261}, "sites": [["Zn", "2b", "1/3", "2/3", 0], ["S", "2b", "1/3", "2/3", 0.3748]]}}, "values": {"volume_Å3_per_atom": 20.18, "density_g_per_cm3": 4.01, "formation_energy_eV_per_atom": -0.82, "band_gap_eV": 2.08, "least_direct_gap_eV": 2.08, "magnetic_order": "none"}, "measured": ["Measured at an unlisted temperature: a = 3.823 Å and c = 6.261 Å (Kisi and Elcombe, Acta Crystallographica C, 1989; COD 1100044). The relaxed volume is 1.9% larger. In the measured cell, the relaxed fractional coordinates put every atom within 0.01 Å of its measured place."], "notes_on_the_results": {"notes": ["Relaxed ZnS: space group P6_3mc, 4 atoms in the primitive cell, 20.18 Å³ per atom, 4.01 g/cm³", "Neighbours: Zn has 4 S at 2.36 Å [ZnS₄ tetrahedron]. S has 4 Zn at 2.36 Å. The shortest Zn–Zn distance is 3.85 Å.", "Formation energy: −0.820 eV per atom, from hcp Zn (space group P6_3/mmc) and orthorhombic S₈ (space group Fddd).", "Magnetism: no moments survive from a start with parallel spins.", "Band gap (PBE): 2.08 eV, direct, at Γ."]}, "run_times": {"this_calculation": ["PBE single point, 2 runs (4 atoms): 2 s (600 k-points) and 3 s (144 k-points, spin-polarised) on 4 vCPUs (Intel Xeon).", "PBE relaxation (4 atoms, 144 k-points, 5 steps): 5 s on 4 vCPUs (Intel Xeon).", "PBE single point with band energies, 2 runs (4 atoms, 144 k-points): 2 s (bands at 3 k-points) and 5 s (bands at 88 k-points) on 4 vCPUs (Intel Xeon).", "Together these used 68 vCPU-seconds."]}}